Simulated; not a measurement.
{"formula": "Mg2SiO4", "space_group": "Pnma", "property": "an insulator's gap by self-consistent GW, the same whatever the starting functional", "method": {"name": "QSGW, starting from the crystal as relaxed in r²SCAN", "program": "VASP 6.6.1; our DFT code", "as_run": ["QSGW, by VASP on top of our DFT code's G₀W₀, on the structure that r²SCAN relaxed in our DFT code, without spin–orbit coupling or phonons. Starting from HSE06, the levels and orbitals are iterated in both G and the screening."], "by_quantity": ["band gap, least direct gap: QSGW"], "in_general": "Quasiparticle self-consistent GW iterates the levels and orbitals until they reproduce themselves, so it doesn't depend on the starting functional. Its screening lacks the attraction between electrons and holes and is too weak, so its gaps were 0.55 eV wider than measured ones on average over 154 crystals (Großmann and colleagues, 2025). Spin–orbit coupling and phonons, which both narrow gaps, are left out. Our DFT code calculates the first step and VASP the further cycles. Our own scripts extrapolate the first step in plane waves and k-points, add the cycles' change, corrected for their coarse mesh, and interpolate onto denser bands."}, "notes": ["QSGW, by VASP on top of our DFT code's G₀W₀, on the structure that r²SCAN relaxed in our DFT code, without spin–orbit coupling or phonons. Starting from HSE06, the levels and orbitals are iterated in both G and the screening."], "structure": {"cell": {"a": 10.183, "b": 5.974, "c": 4.752}, "sites": [["Mg", "4a", 0, 0, 0], ["Mg", "4c", 0.2233, 0.25, 0.4911], ["Si", "4c", 0.4062, 0.25, 0.9259], ["O", "4c", 0.0535, 0.25, 0.722], ["O", "4c", 0.4084, 0.25, 0.266], ["O", "8d", 0.163, 0.5326, 0.2765]], "relaxed_in": "r²SCAN", "starting_structure": "a measured one from the Crystallography Open Database"}, "values": {"band_gap_by_QSGW_in_eV": 9.97, "least_direct_gap_by_QSGW_in_eV": 9.97}, "notes_on_the_results": {"notes": ["Band gap by QSGW: 9.97 eV, direct, at Γ.", "Between the two edge states HSE06 gives a gap of 6.69 eV, one step of GW from it gives 8.81 and QSGW gives 9.97."], "on_the_method": {"caveats": ["The numerical error is about ±0.15 eV, its largest part from the first step's extrapolations."], "uncertainty_of_the_calculation": {"band gap": "0.15 eV"}}}, "run_times": {"this_calculation": ["Our DFT code, G₀W₀@HSE06 quasiparticle energies with their ground state (28 atoms, 8 k-points, 753 bands, 100 eV screening cutoff): 2.5 h on 4 vCPUs (Intel Xeon).", "Our DFT code, G₀W₀@HSE06 quasiparticle energies with their ground state (28 atoms, 24 k-points, 753 bands, 100 eV screening cutoff): 41 min on 16 vCPUs (Intel Xeon).", "Our DFT code, G₀W₀@r²SCAN quasiparticle energies with their ground state, 3 runs (28 atoms, 2 k-points): from 76 s (753 bands, 100 eV screening cutoff) to 7.3 min (1,487 bands, 165 eV screening cutoff) on 4 vCPUs (Intel Xeon), summing to 11 min.", "Our DFT code, G₀W₀@r²SCAN quasiparticle energies with their ground state (28 atoms, 2 k-points, 2,848 bands, 260 eV screening cutoff): 7.6 min on 16 vCPUs (AMD EPYC).", "Our DFT code, r²SCAN single point with band energies, 2 runs (28 atoms, 36 k-points): 5 s (bands at 2 k-points) and 15 s (bands at 7 k-points) on 4 vCPUs."]}}